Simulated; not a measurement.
{"formula": "Zn4B2O7", "space_group": "C2", "property": "electric field gradients and quadrupole couplings", "method": {"name": "r²SCAN", "program": "dft", "known_error": "In our tests on 74 crystals, 83 quadrupole couplings of various elements lay typically 10% from the measured ones, and within 25% four times in five, though small ones can be far off."}, "notes": ["The gradients are for atoms at rest. Vzz is the tensor's principal value of largest size. A coupling is the size of eQVzz/h, for the isotope's tabulated quadrupole moment Q (Stone, IAEA, INDC(NDS)-0833, 2021). A site's number counts its element's sites in the structure's order.", "The remaining notes are on the crystal's structure and ground state.", "The gap of an oxide of Zn, Cd, In or tetravalent Sn in r²SCAN is often half the real one."], "caution": "Some of these results are doubtful; see the notes after them.", "structure": {"cell": {"a": 14.137, "b": 8.194, "c": 9.791, "beta": 116.81}, "sites": [["Zn", "4c", 0.0831, 0, 0.339], ["Zn", "4c", 0.0826, 0.5404, 0.8575], ["Zn", "4c", 0.1043, 0.3144, 0.1672], ["Zn", "4c", 0.1268, 0.7191, 0.1604], ["Zn", "4c", 0.1328, 0.1922, 0.7035], ["Zn", "4c", 0.1443, 0.8378, 0.6699], ["B", "2a", 0, 0.0132, 0], ["B", "2b", 0, 0.6026, 0.5], ["B", "4c", 0.2381, 0.2656, 0.5046], ["B", "4c", 0.2382, 0.2805, 0.0033], ["O", "2a", 0, 0.1814, 0], ["O", "4c", 0.0544, 0.0069, 0.6705], ["O", "4c", 0.0583, 0.5293, 0.1793], ["O", "4c", 0.06, 0.9305, 0.1338], ["O", "4c", 0.07, 0.6076, 0.6373], ["O", "4c", 0.1552, 0.2115, 0.3722], ["O", "4c", 0.1575, 0.3386, 0.8689], ["O", "4c", 0.1756, 0.8433, 0.497], ["O", "4c", 0.1808, 0.6936, 0.0039], ["O", "4c", 0.2342, 0.3073, 0.1382], ["O", "4c", 0.2388, 0.2456, 0.6445]], "relaxed_in": "r²SCAN", "starting_structure": "a calculated one from the Alexandria database"}, "values": {"sites": {"Zn1": {"Vzz_1e21_V_per_m2": -3.4, "asymmetry": 0.34, "isotope": "67Zn", "quadrupole_coupling_size_MHz": 10.0, "highest_NQR_line_MHz": 2.94}, "Zn2": {"Vzz_1e21_V_per_m2": 11.1, "asymmetry": 0.72, "isotope": "67Zn", "quadrupole_coupling_size_MHz": 32.6, "highest_NQR_line_MHz": 9.04}, "Zn3": {"Vzz_1e21_V_per_m2": -4.77, "asymmetry": 0.69, "isotope": "67Zn", "quadrupole_coupling_size_MHz": 14.1, "highest_NQR_line_MHz": 3.92}, "Zn4": {"Vzz_1e21_V_per_m2": -6.37, "asymmetry": 0.47, "isotope": "67Zn", "quadrupole_coupling_size_MHz": 18.8, "highest_NQR_line_MHz": 5.42}, "Zn5": {"Vzz_1e21_V_per_m2": 20.2, "asymmetry": 0.36, "isotope": "67Zn", "quadrupole_coupling_size_MHz": 59.5, "highest_NQR_line_MHz": 17.4}, "Zn6": {"Vzz_1e21_V_per_m2": 10.0, "asymmetry": 0.27, "isotope": "67Zn", "quadrupole_coupling_size_MHz": 29.6, "highest_NQR_line_MHz": 8.75}, "B1": {"Vzz_1e21_V_per_m2": 2.53, "asymmetry": 0.01, "Vzz_axis": "at 90° to its shortest bond (to O)", "isotope": "11B", "quadrupole_coupling_size_MHz": 2.48, "highest_NQR_line_MHz": 1.24}, "B2": {"Vzz_1e21_V_per_m2": -3.63, "asymmetry": 0.05, "Vzz_axis": "towards a neighbouring O", "isotope": "11B", "quadrupole_coupling_size_MHz": 3.56, "highest_NQR_line_MHz": 1.78}, "B3": {"Vzz_1e21_V_per_m2": 2.56, "asymmetry": 0.07, "Vzz_axis": "at 90° to its shortest bond (to O)", "isotope": "11B", "quadrupole_coupling_size_MHz": 2.51, "highest_NQR_line_MHz": 1.26}, "B4": {"Vzz_1e21_V_per_m2": 2.57, "asymmetry": 0.06, "Vzz_axis": "at 90° to its shortest bond (to O)", "isotope": "11B", "quadrupole_coupling_size_MHz": 2.52, "highest_NQR_line_MHz": 1.26}, "O1": {"Vzz_1e21_V_per_m2": 5.72, "asymmetry": 0.81, "isotope": "17O", "quadrupole_coupling_size_MHz": 3.54, "highest_NQR_line_MHz": 0.966}, "O2": {"Vzz_1e21_V_per_m2": -9.31, "asymmetry": 0.12, "isotope": "17O", "quadrupole_coupling_size_MHz": 5.76, "highest_NQR_line_MHz": 1.72}, "O3": {"Vzz_1e21_V_per_m2": -7.88, "asymmetry": 0.08, "isotope": "17O", "quadrupole_coupling_size_MHz": 4.88, "highest_NQR_line_MHz": 1.46}, "O4": {"Vzz_1e21_V_per_m2": -6.71, "asymmetry": 0.97, "isotope": "17O", "quadrupole_coupling_size_MHz": 4.15, "highest_NQR_line_MHz": 1.1}, "O5": {"Vzz_1e21_V_per_m2": -4.1, "asymmetry": 0.9, "isotope": "17O", "quadrupole_coupling_size_MHz": 2.54, "highest_NQR_line_MHz": 0.684}, "O6": {"Vzz_1e21_V_per_m2": -6.88, "asymmetry": 0.86, "isotope": "17O", "quadrupole_coupling_size_MHz": 4.26, "highest_NQR_line_MHz": 1.15}, "O7": {"Vzz_1e21_V_per_m2": -7.69, "asymmetry": 0.45, "isotope": "17O", "quadrupole_coupling_size_MHz": 4.76, "highest_NQR_line_MHz": 1.38}, "O8": {"Vzz_1e21_V_per_m2": 5.81, "asymmetry": 0.89, "isotope": "17O", "quadrupole_coupling_size_MHz": 3.6, "highest_NQR_line_MHz": 0.969}, "O9": {"Vzz_1e21_V_per_m2": 6.26, "asymmetry": 0.69, "isotope": "17O", "quadrupole_coupling_size_MHz": 3.87, "highest_NQR_line_MHz": 1.08}, "O10": {"Vzz_1e21_V_per_m2": -6.48, "asymmetry": 0.87, "isotope": "17O", "quadrupole_coupling_size_MHz": 4.01, "highest_NQR_line_MHz": 1.08}, "O11": {"Vzz_1e21_V_per_m2": 6.52, "asymmetry": 0.92, "isotope": "17O", "quadrupole_coupling_size_MHz": 4.03, "highest_NQR_line_MHz": 1.08}}}, "ground_state": {"method": "r²SCAN", "program": "dft", "energy_above_hull_meV_per_atom": 120, "magnetic_order": "none"}, "notes_on_the_results": {"notes": ["By Löwdin's projections, B2's p orbital along the axis of Vzz holds 0.67 electrons, and the two across it 0.55 each on average; B3's p orbital along the axis of Vzz holds 0.54 electrons, and the two across it 0.62 each on average; B4's p orbital along the axis of Vzz holds 0.54 electrons, and the two across it 0.63 each on average. These counts move charge from anions to cations, so they compare only between sites with like neighbours, and to about 0.03 electron. In our tests an imbalance of under 0.2 electron followed the gradient poorly.", "Where the asymmetry is near 1, Vzz's sign and axis say little."]}, "run_times": {"this_property": ["r²SCAN single point with electric field gradients (39 atoms, 80 k-points): 21 s on 16 vCPUs (AMD EPYC).", "r²SCAN single point (39 atoms, 80 k-points): 29 s on 16 vCPUs (AMD EPYC).", "Together these used 13 vCPU-minutes."]}}